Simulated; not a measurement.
{"formula": "AgC2N3", "space_group": "P3_121", "property": "large polarons", "method": {"name": "r²SCAN+rVV10, by Fröhlich's model and Feynman's solution of it, from the band masses, the Born charges and the vibrations at Γ, with the response to a field in r²SCAN", "program": "dft", "known_error": "In our tests on six simple semiconductors and halides, the electrons' coupling lay within 20% of the value that follows from measurements in five (listed by Devreese, arXiv:cond-mat/0004497) and was half of it in CuCl (whose measured phonon we took from memory), and holes, edges of d or f bands and compounds of Pb, Bi or Po weren't tested."}, "notes": ["Masses are in electron masses, at the polar phonons' energy from each band edge, and α is the Fröhlich coupling. The model leaves out short-range forces, which can trap a carrier whatever its α.", "The remaining notes are on the crystal's structure and ground state.", "The gap in r²SCAN+rVV10 is typically 20 to 30% too narrow, by our tests."], "caution": "Some of these results are doubtful; see the notes after them.", "values": {"electron_frohlich_coupling": null, "electron_polaron_binding_meV": null, "electron_polaron_mass_m_e": null, "hole_frohlich_coupling": null, "hole_polaron_binding_meV": null, "hole_polaron_mass_m_e": null, "mean_longitudinal_polar_phonon_meV": null}, "structure": {"cell": {"a": 3.415, "c": 23.801}, "sites": [["Ag", "3a", 0.3314, 0, "1/3"], ["C", "6c", 0.0746, 0.4921, 0.214], ["N", "3b", 0.2867, 0, "5/6"], ["N", "6c", 0.1433, 0.6336, 0.2598]], "relaxed_in": "r²SCAN+rVV10", "starting_structure": "a calculated one from the Materials Project"}, "ground_state": {"method": "r²SCAN+rVV10", "program": "dft", "energy_above_hull_meV_per_atom": 411, "magnetic_order": "none"}, "notes_on_the_results": {"notes": ["A polar vibration is so soft that the coupling depends on small errors in the forces. The lowest polar one lies at 14 cm⁻¹, and its kinetic energy is 43% Ag, 37% N and 20% C.", "ε∞ is 3.84 and ε₀ is 7.75, and 1/ε∞ − 1/ε₀, as a mean over directions, is 0.135. The longitudinal polar modes that screen most lie between 6 and 59 meV. One mean stands for them only roughly. Of all this, only ε∞ counts as a value.", "Electrons, at L: the conductivity mass is 0.54, and α uses ⟨√m⟩² = 0.57. Summed over the polar modes, α is 3.23, and with a mean phonon of 18 meV the length √(ħ/2mω) is 19.1 Å. The polaron is bound by 61.5 meV, and its mass is 1.1. None of these numbers for the electrons counts as a value, since they rest on that soft vibration.", "Holes, at L: the conductivity mass is 1.9, and α uses ⟨√m⟩² = 2.3. Summed over the polar modes, α is 6.51, and with a mean phonon of 18 meV the length √(ħ/2mω) is 9.6 Å. The polaron is bound by 134 meV, and its mass is 63. With the band's anisotropy, the coupling is taken to add to the polaron's mass as α = 8.08 would in a round band. By direction and band, the masses run from about 1.1 to 13 or more, so one mass stands for them only roughly. The polaron's binding and mass are unsure, since so strongly coupled a carrier may well trap itself and hop, which a large polaron's model doesn't describe. None of these numbers for the holes counts as a value, since they rest on that soft vibration, and since in r²SCAN+rVV10 another valley, or a flat stretch of the band, lies within 0.05 eV of their edge, and the model leaves that out.", "The lowest vibration at Γ, at 14 cm⁻¹, is too near zero to tell whether the crystal would distort."]}, "run_times": {"this_property": ["r²SCAN+rVV10 finite-difference Γ-point phonons with their ground state (18 atoms, 49 k-points): 4.8 min on 16 vCPUs (AMD EPYC).", "r²SCAN DFPT permittivity and Born charges with their ground state (18 atoms, 49 k-points, 144-point k-mesh for the field's response in a reduced basis): 58 s on 16 vCPUs (AMD EPYC).", "r²SCAN+rVV10 single point with band energies (18 atoms, 49 k-points, bands at 98 k-points): 8 s on 16 vCPUs (AMD EPYC).", "r²SCAN+rVV10 single point with band energies, 3 runs (18 atoms, 49 k-points, bands at 4 k-points): 15 to 19 s each on 4 vCPUs (Intel Xeon), summing to 51 s.", "Together these used 98 vCPU-minutes."]}}